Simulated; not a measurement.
{"formula": "CuZnSn", "space_group": "F-43m", "property": "plasma frequency and Fermi velocity", "method": {"name": "r²SCAN", "program": "The DFT code and BoltzTraP2 26.3.1", "known_error": "In our tests on 28 metals, its plasma frequencies missed the measured ones by 13% in the median and were mostly too high, most of all in the magnets Fe and FeSn, at 1.7 and 2.6 times the measured."}, "notes": ["BoltzTraP2 interpolated the bands from 145 irreducible k-points. The sums over the Fermi surface are at 300 K, without spin–orbit coupling. The plasma frequency is Drude's, unscreened. All electrons are taken to have one mean free path λ, which isn't calculated. Correlations that make electrons heavier are left out.", "The remaining notes are on the crystal's structure and ground state.", "r²SCAN puts grey tin, the reference for Sn, about 0.1 eV per atom too far below white tin, the metal (against the real difference in Mehl et al., arXiv:2010.07168). So a metal's formation energy can be about 0.1 eV too high for each Sn atom, as our fit to measured intermetallics also finds, with a wide scatter. That changes its energy above the hull only where elemental Sn is a competing phase."], "structure": {"cell": {"a": 6}, "sites": [["Cu", "4a", 0, 0, 0], ["Zn", "4c", 0.25, 0.25, 0.25], ["Sn", "4d", 0.75, 0.75, 0.75]], "relaxed_in": "r²SCAN", "starting_structure": "a calculated one from the Open Quantum Materials Database"}, "values": {"plasma_frequency_eV": 8.35, "rms_fermi_velocity_1e5_m_per_s": 12.7, "resistivity_times_mean_free_path_1e-16_ohm_m2": 9.17}, "ground_state": {"method": "r²SCAN", "program": "dft", "energy_above_hull_meV_per_atom": 69, "magnetic_order": "none"}, "notes_on_the_results": {"notes": ["On their own k-mesh, these sums have 0.30 states per eV and atom at the Fermi level."]}, "run_times": {"this_property": ["r²SCAN single point with band energies, 3 runs (3 atoms, 9×9×9 k-mesh): from 6 s (bands at 56 k-points) to 11 s (bands at 320 k-points) on 4 vCPUs (AMD EPYC), summing to 25 s.", "BoltzTraP2, band interpolation and Boltzmann transport, 2 runs (3 atoms, 4 bands): 7 s (56 irreducible k-points) and 7 s (145 irreducible k-points) on 4 vCPUs (AMD EPYC).", "Together these used 2.6 vCPU-minutes."]}}